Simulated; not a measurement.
{"formula": "La2Rh2Zn", "space_group": "C2/c", "property": "Bader charges", "method": {"name": "r²SCAN, with Bader's analysis of the density", "program": "our DFT code", "known_error": "In our tests on over 100 crystals, our DFT code's and VASP's mean charges of an element differed by 0.01 e in the median, and by about 0.3 e at most, in perchlorates, where our DFT code's match a calculation with all the electrons."}, "notes": ["A Bader charge is not an oxidation state: in a salt it's usually smaller, and in an alloy it also counts how the atoms share the space.", "Our own script averages the atoms' charges, and gives any maximum of the density on a bond between two like atoms of a non-metal or metalloid to those atoms.", "Electrons between the atoms, as in an electride, count as an atom's unless the density has a maximum there."], "values": {"mean_charges_e": {"La": 1.3, "Rh": -1.2, "Zn": -0.19}, "mean_basin_volumes_Å3": {"La": 22.4, "Rh": 23.4, "Zn": 18.4}}, "structure": {"cell": {"a": 10.23, "b": 5.573, "c": 8.162, "beta": 108.97}, "sites": [["La", "8f", 0.1472, 0.152, 0.1501], ["Rh", "8f", 0.1311, 0.3526, 0.5243], ["Zn", "4e", 0, 0.625, 0.25]], "relaxed_in": "r²SCAN", "starting_structure": "a calculated one from the Alexandria database"}, "ground_state": {"method": "r²SCAN", "program": "our DFT code", "energy_above_hull_meV_per_atom": 22, "magnetic_order": "none"}, "run_times": {"this_property": ["Our DFT code, r²SCAN single point with Bader charges (10 atoms, 450 k-points): 22 s on 16 vCPUs (AMD EPYC)."]}}